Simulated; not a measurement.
{"formula": "NpRu2Si2", "space_group": "I4/mmm", "property": "Bader charges", "method": {"name": "r²SCAN, with Bader's analysis of the density", "program": "our DFT code", "known_error": "In our tests on over 100 crystals, our DFT code's and VASP's mean charges of an element differed by 0.01 e in the median, and by about 0.3 e at most, in perchlorates, where our DFT code's match a calculation with all the electrons."}, "notes": ["A Bader charge is not an oxidation state: in a salt it's usually smaller, and in an alloy it also counts how the atoms share the space.", "Our own script averages the atoms' charges, and gives any maximum of the density on a bond between two like atoms of a non-metal or metalloid to those atoms.", "Electrons between the atoms, as in an electride, count as an atom's unless the density has a maximum there.", "The values leave out spin–orbit coupling.", "The remaining notes are on the crystal's structure and ground state.", "A partly filled 5f shell has several states in r²SCAN, and a calculation can end in one that is up to 0.1 eV per atom above the lowest, with another gap and another ranking of the magnetic orders. In our tests, r²SCAN's volumes for metals with moments on uranium, plutonium or americium ran from 6% too small to 15% too large.", "The ground state's moments on neptunium are the spins alone, without the orbital moments that spin–orbit coupling brings. The real moments on neptunium, and their order, may be quite different, and in many such metals they vanish.", "DFT can miss strong correlation in the 5f bands of neptunium, so the real states at the Fermi level may be quite different.", "r²SCAN can give a metal moments that are too large, or that the real one lacks, and can choose the wrong order."], "values": {"mean_charges_e": {"Np": 1.58, "Ru": -1.02, "Si": 0.23}, "mean_basin_volumes_Å3": {"Np": 20.0, "Ru": 18.5, "Si": 13.6}}, "structure": {"cell": {"a": 4.18, "c": 9.624}, "sites": [["Np", "2a", 0, 0, 0], ["Ru", "4d", 0, 0.5, 0.25], ["Si", "4e", 0, 0, 0.3673]], "relaxed_in": "r²SCAN", "starting_structure": "a measured one from the Crystallography Open Database"}, "ground_state": {"method": "r²SCAN", "program": "our DFT code", "energy_above_hull_meV_per_atom": 0, "magnetic_order": "antiferromagnetic"}, "run_times": {"this_property": ["Our DFT code, r²SCAN single point with Bader charges (10 atoms, 576 k-points, spin-polarised): 48 s on 16 vCPUs (AMD EPYC)."]}}